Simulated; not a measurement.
{"formula": "NiO2", "space_group": "P-3m1", "property": "refractive index and optical absorption", "method": {"name": "r²SCAN+U+rVV10 by independent particles, moved to HSE06's gap, without excitons, local fields, phonons or spin–orbit coupling", "program": "dft", "known_error": "In our test on pyrite, in which so large a shift was set by d levels, this method put the edge of absorption over 1 eV too high."}, "notes": ["Local fields would lower the index and the absorption most for light polarised perpendicular to its layers. In our tests on four layered semiconductors, that index less the one within the layers was 0.2 to 0.6 too high, so a large birefringence may be half the real one, and a small one many times too small or of the wrong sign.", "The onsets share the error of HSE06's gap. In our tests on eight compounds of Cr, Fe, Co or Ni without moments, HSE06's gap was always wider than the measured one, by 0.5 to 2.3 eV, about as much as it lay above plain r²SCAN's.", "Coordinates of k are in the reciprocal axes of the conventional cell.", "The remaining notes are on the crystal's structure and ground state.", "In a compound of low-spin Fe, Co or Ni without moments, the gap in r²SCAN+U+rVV10 can be too wide as well as too narrow."], "caution": "Some of these results are doubtful; see the notes after them.", "values": {"refractive_index_at_long_wavelengths": 2.98, "electronic_permittivity": 8.89, "refractive_index_at_589_nm": 3.38, "refractive_index_at_589_nm_by_polarisation": {"across c": 3.63, "along c": 2.81}, "birefringence_at_long_wavelengths": 0.666, "birefringence_at_589_nm": 0.822, "abbe_number": null, "onset_of_direct_absorption_at_1_per_μm_eV": 2.73, "onset_above_band_gap_eV": 0.24, "onset_of_direct_absorption_at_10_per_μm_eV": 2.91, "direct_absorption_at_589_nm_per_μm": 0, "efficiency_of_an_ideal_solar_cell_0.5_μm_thick_by_direct_absorption_percent": 7.4}, "structure": {"cell": {"a": 2.77, "c": 4.349}, "sites": [["Ni", "1a", 0, 0, 0], ["O", "2d", "1/3", "2/3", 0.2171]], "relaxed_in": "r²SCAN+U+rVV10 (U = 2.4 eV on Ni)", "starting_structure": "a calculated one from the Materials Project"}, "ground_state": {"method": "r²SCAN+U+rVV10", "program": "dft", "energy_above_hull_meV_per_atom": 151, "magnetic_order": "none"}, "notes_on_the_results": {"notes": ["The shift to HSE06's gap, of 1.06 eV, is probably set by d or f levels. It would then be false for the other transitions, and this spectrum far from the real one.", "Every transition is moved up by 1.06 eV, which makes the least direct gap 2.73 eV, as in HSE06. The band gap in HSE06 is 2.49 eV, and without phonons nothing is absorbed between the two.", "The transition across r²SCAN+U+rVV10's least direct gap, at a point near k = (0, 0.26, 0.26), is weak: its Kane energy 2|p|²/m is 0.57 eV, as a mean over polarisations (0.44 across c and 0.82 along c). The first transition at that point whose mean Kane energy is 1 eV or more lies 0.84 eV higher.", "Up to 10 eV, the mean ε₂, smoothed, has peaks of 21 at 3.9 eV, 21 at 4.6 eV, 5.4 at 7.1 eV and 2.4 at 9.1 eV.", "The mean index rises by 0.4433 from 656 to 486 nm, for an Abbe number of 5.4, which doesn't count, since the crystal absorbs at or near those wavelengths.", "Sunlight (AM1.5G) offers 6.3 mA/cm² above the band gap of 2.49 eV, of which a film 500 nm thick on a mirror, with no reflection at its front, absorbs 3.7. With only the radiative loss of a perfect absorber with that gap, a film's efficiency would be 7.4%.", "If this gap lies between the filled and the empty d levels of Ni, HSE06 may overstate it, since in pyrite it sets such levels over 1 eV farther apart than GW does (Zhang and Jiang, 2021, Front. Chem. 9, 747972). The onsets would then be too high, and the index too low."]}, "run_times": {"this_property": ["HSE06 single point with band energies (3 atoms, 600 k-points, bands at 4 k-points): 19 s on 16 vCPUs (AMD EPYC).", "r²SCAN+U+rVV10 single point with independent-particle optics, 2 runs (3 atoms, 1,521 k-points): 5 s (1 k-point for the optics, 10 empty bands) and 74 s (14 empty bands) on 4 vCPUs (AMD EPYC).", "Together these used 10 vCPU-minutes."]}}